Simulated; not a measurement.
{"formula": "MoF5", "space_group": "C2/m", "property": "Bader charges", "method": {"name": "r²SCAN+U+rVV10 (U = 2.7 eV on Mo), with Bader's analysis of the density", "program": "our DFT code", "known_error": "In our tests on over 100 crystals, our DFT code's and VASP's mean charges of an element differed by 0.01 e in the median, and by about 0.3 e at most, in perchlorates, where our DFT code's match a calculation with all the electrons."}, "notes": ["Sites are numbered by element in the order of the structure's list, and are given only where an element's atoms differ by 0.05 e or more.", "A Bader charge is not an oxidation state: in a salt it's usually smaller, and in an alloy it also counts how the atoms share the space.", "Our own script averages the atoms' charges, and gives any maximum of the density on a bond between two like atoms of a non-metal or metalloid to those atoms.", "The remaining notes are on the crystal's structure and ground state.", "r²SCAN+U+rVV10 can choose the wrong magnetic order, or give one to a crystal that really has none.", "A U can give moments to a compound with one d electron that really has none, as it does the metal SrVO₃, and VO₂, whose ions really pair."], "caution": "The crystal's structure or ground state is in some doubt; see the notes after the results.", "values": {"mean_charges_e": {"Mo": 2.99, "F": -0.6}, "charges_of_unlike_sites_e": {"F1": -0.57, "F2": -0.56, "F3": -0.56, "F4": -0.58, "F5": -0.71, "F6": -0.57}, "mean_basin_volumes_Å3": {"Mo": 9.1, "F": 14.2}}, "structure": {"cell": {"a": 9.359, "b": 14.082, "c": 4.917, "beta": 98.99}, "sites": [["Mo", "4g", 0, 0.207, 0], ["Mo", "4i", 0.2605, 0, 0.7447], ["F", "4i", 0.1286, 0, 0.4309], ["F", "4i", 0.3427, 0, 0.1045], ["F", "8j", 0.1118, 0.1879, 0.332], ["F", "8j", 0.118, 0.2967, 0.8776], ["F", "8j", 0.1275, 0.1025, 0.8697], ["F", "8j", 0.1249, 0.4058, 0.3631]], "relaxed_in": "r²SCAN+U+rVV10 (U = 2.7 eV on Mo)", "starting_structure": "a calculated one from the Materials Project"}, "ground_state": {"method": "r²SCAN+U+rVV10", "program": "our DFT code", "energy_above_hull_meV_per_atom": 0, "magnetic_order": "ferrimagnetic"}, "notes_on_the_results": {"notes": ["The remaining notes are on the crystal's structure and ground state.", "Its opposed Mo moments are equal, as in an antiferromagnet, and it counts as ferrimagnetic only because no symmetry relates their sites.", "The gap in r²SCAN+U+rVV10 may be too narrow, but a U on Mo or W can also open a gap in a crystal that is really a metal."]}, "run_times": {"this_property": ["Our DFT code, r²SCAN+U+rVV10 single point with Bader charges (24 atoms, 128 k-points, spin-polarised): 48 s on 16 vCPUs (AMD EPYC)."]}}